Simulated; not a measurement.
{"formula": "NaCl", "space_group": "Fm-3m", "property": "the thermal expansion, the Grüneisen parameter, and the volume and bulk modulus when warm", "method": {"name": "quasi-harmonic phonons, starting from the crystal as relaxed in r²SCAN", "program": "The DFT code; the learned potential PET-OMAD; the learned potential PET-MAD; the learned potential PET-OMat", "settings": {"functional": "r2SCAN", "axes": false}, "run_in": "r²SCAN", "by_quantity": ["bulk modulus: r²SCAN, Reuss's bound at 300 K", "Grüneisen parameter, linear thermal expansion: r²SCAN, quasi-harmonic to first order, at 300 K", "heat capacity: r²SCAN, quasi-harmonic to first order, at constant pressure, with the electrons' part, if any, at 300 K"], "in_general": "Phonons at a few wavevectors are calculated with the crystal pulled and pushed, after relaxing it in the chosen functional. Grüneisen's relation gives the expansion, at the volume of 0 K. Further anharmonicity and magnetic disorder are left out. For 50 simple crystals at 300 K, PBEsol and r²SCAN were typically 5–10% off measurement, and one time in ten a quarter off (Adachi, 2009; Corruccini and Gniewek, 1961; others). The DFT code gives the forces and stresses. Our own scripts take the compliance and the phonons by finite differences, and sum over the modes. Learned potentials, on structures that they relaxed, usually guide the choice of wavevectors and swelling.", "caveats": ["Learned potentials only chose its wavevectors and screened its stability.", "Here the full approximation takes each frequency as a straight line in the strain. In our test on seven cubic crystals, a fifth to a third of its rise over the first-order value came from that simplification.", "This first-order formula was chosen here over the full quasi-harmonic one because it matched measured expansions better, and this crystal may have been among those compared."]}, "caution": "Some of these results are doubtful; see the notes after them.", "values": {"mean_linear_thermal_expansion_at_300_K_by_r²SCAN_in_10⁻⁶/K": 37.1, "mean_linear_thermal_expansion_from_300_to_1000_K_by_r²SCAN_in_10⁻⁶/K": null, "mean_Grüneisen_parameter_at_300_K_by_r²SCAN": 1.64, "thermal_pressure_coefficient_at_300_K_by_r²SCAN_in_MPa/K": 2.91, "Reuss_bulk_modulus_at_300_K_by_r²SCAN_in_GPa": "23.6 (and 27.5 at 0 K without vibrations)", "heat_capacity_at_constant_pressure_at_300_K_by_r²SCAN_in_J/(K·mol_of_atoms)": 25.2, "volume_at_300_K_with_vibrations_by_r²SCAN_in_Å³_per_atom": "22.84 (and 22.02 without them)", "mean_linear_thermal_expansion_at_300_K_in_the_full_quasi-harmonic_approximation_by_r²SCAN_in_10⁻⁶/K": null, "share_of_the_positive_part_of_the_expansion_at_300_K_that_modes_with_a_negative_Grüneisen_parameter_cancel_by_r²SCAN_in_%": 0}, "structure": {"cell": {"a": 5.606}, "sites": [["Na", "4a", 0, 0, 0], ["Cl", "4b", 0.5, 0.5, 0.5]], "relaxed_in": "r²SCAN", "starting_structure": "a measured one from the Crystallography Open Database"}, "notes_on_the_results": {"notes": ["Thermal expansion, quasi-harmonic to first order, in the DFT code with r²SCAN. The phonons are frozen waves at 5 special wavevectors, in supercells of up to 8 atoms, with the crystal pulled and pushed by up to 0.8%. The wavevectors were chosen by the learned potentials PET-OMAD and PET-MAD, which give 40.5 and 39.5 × 10⁻⁶/K for the mean coefficient, on structures that the potentials relaxed and DFT didn't. In our tests such a set typically missed a denser one's mean coefficient by 1%, and one time in ten by 4%.", "At 300 K the mean linear coefficient is 37.1 × 10⁻⁶/K. The mean coefficient is 26.2 at 100 K, 35.0 at 200 K, 37.9 at 400 K and 38.3 at 500 K. By 700 K its mean length has changed by over 1.7%, beyond which this first-order theory isn't trusted. At face value, and if the crystal stays solid, it gives 38.6 at 700 K, 38.8 at 1000 K, 38.8 at 1300 K and an average of 38.4 from 300 to 1000 K, which isn't counted as a result. The modes and the stiffness are kept as at 0 K, so a real crystal's coefficient usually rises further when hot.", "At 300 K the coefficient is the mean Grüneisen parameter, 1.64, times the heat capacity, 1.78 J/(K cm³), over three times the bulk modulus, 26.1 GPa by Reuss's bound, all at the volume that zero-point motion gives at 0 K. The first two multiply to the thermal pressure coefficient, by which the pressure rises at fixed volume: 2.91 MPa/K. The full quasi-harmonic approximation, which lets the crystal soften as it swells, gives 47.8 × 10⁻⁶/K, which differs by over 15%, and so isn't counted as a result. In our test on alkali halides it was, in PBEsol, 30 to 60% above measurement, and in r²SCAN 10 to 25%, while the first-order value was within 10% in both. Here the full approximation takes each frequency as a straight line in the strain. In our test on seven cubic crystals, a fifth to a third of its rise over the first-order value came from that simplification.", "The lowest third of the modes, at 100 cm⁻¹ on average and with 63% of their kinetic energy on Cl, have a Grüneisen parameter of 1.01, and add 7.8 × 10⁻⁶/K to the mean coefficient. For the middle third (148 cm⁻¹, 52% on Na) those are 1.94 and 14.6, and for the highest (190 cm⁻¹, 61% on Na) 2.00 and 14.7. In our test, a finer set of wavevectors typically moved such a parameter by under 0.1, but by up to 0.4, and a frequency by up to 6%. No mode at these wavevectors has a negative Grüneisen parameter.", "Zero-point motion changes the static crystal's volume by +1.28%, and warming to 300 K by a further +2.40%, which makes 22.84 Å³ per atom. That takes the bulk modulus from the static crystal's 27.5 GPa to 23.6. The heat capacity at 300 K is 23.9 J/(K·mol of atoms) at constant volume, and 25.2 at constant pressure.", "The calculated modes' frequencies follow, in cm⁻¹ at the volume of 0 K, with each one's Grüneisen parameter under an even pressure in brackets. At q = (1/4, 1/4, 1/4), which stands for 12.5% of the zone: 2 × 73 (2.11), 110 (1.33), 2 × 160 (2.43), 246 (1.13). At q = (1/2, 0, 0), which stands for 12.5% of the zone: 2 × 64 (0.09), 134 (2.48), 2 × 173 (2.55), 209 (0.90). At q = (3/4, 1/4, 1/4), which stands for 37.5% of the zone: 98 (1.05), 125 (1.03), 140 (1.08), 163 (2.57), 175 (2.40), 192 (1.65). At q = (1/2, 1/2, 0), which stands for 25.0% of the zone: 100 (0.13), 118 (2.41), 138 (2.18), 153 (1.83), 178 (2.59), 205 (1.07). At W, which stands for 12.5% of the zone: 2 × 121 (0.05), 139 (1.82), 157 (1.84), 2 × 182 (2.61). Here q is in the reciprocal axes of the conventional cell.", "In DFT the crystal is stable at the wavevectors that were calculated, near the volume that zero-point motion gives it, and hasn't been tested elsewhere. It is stable throughout the zone in the learned potentials PET-OMAD, PET-MAD and PET-OMat, on structures that the potentials relaxed and DFT didn't. Left out are defects, melting and other changes of phase, and any anharmonicity beyond the modes' shift with strain."], "on_the_method": {"caveats": ["The wavevectors were chosen by the learned potentials PET-OMAD and PET-MAD, which give 40.5 and 39.5 × 10⁻⁶/K for the mean coefficient, on structures that the potentials relaxed and DFT didn't. In our tests such a set typically missed a denser one's mean coefficient by 1%, and one time in ten by 4%.", "The full quasi-harmonic approximation, which lets the crystal soften as it swells and here, as a simplification, takes each frequency as a straight line in the strain, gives 47.8 × 10⁻⁶/K, which differs by over 15%, and so isn't counted as a result. In our test on alkali halides it was, in PBEsol, 30 to 60% above measurement, and in r²SCAN 10 to 25%, while the first-order value was within 10% in both.", "For the middle third (148 cm⁻¹, 52% on Na) those are 1.94 and 14.6, and for the highest (190 cm⁻¹, 61% on Na) 2.00 and 14.7. In our test, a finer set of wavevectors typically moved such a parameter by under 0.1, but by up to 0.4, and a frequency by up to 6%."]}}, "run_times": {"this_calculation": ["The learned potential PET-OMAD, relaxation, and quasi-harmonic phonons in supercells (2-atom unit cell): 33 s on 4 vCPUs (AMD EPYC).", "The learned potential PET-MAD, relaxation, and quasi-harmonic phonons in supercells (2-atom unit cell): 42 s on 4 vCPUs (AMD EPYC).", "The learned potential PET-OMat, relaxation, and quasi-harmonic phonons in supercells (2-atom unit cell): 18 s on 4 vCPUs (AMD EPYC).", "r²SCAN single point, 18 runs: from 1 s (2 atoms, 8×8×8 k-mesh) to 36 s (8 atoms, 4×4×4 k-mesh) on 4 vCPUs (Intel Xeon), summing to 2.7 min.", "Together these used 17 vCPU-minutes."]}}